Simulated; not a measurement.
{"series": "Reduction of V(V) with 1 × fluoride, at a net charge of q, to V(IV), with a proton for each electron", "what_changes": "the net charge q, by protons", "about": "These values are gathered from the members' own records, and the series may have further members that aren't given here. A pair of members is compared in the methods that have both. The methods disagree on it if two put it in opposite orders, each by more than any stated margin, and it's otherwise too close to tell if one is within that margin. Signs are counted likewise. A percentage is null where the mean size is within the margin. Agreement between methods doesn't show that they're right.", "quantities": [{"quantity": "standard potential against the hydrogen electrode, in V, with 12 outer waters", "methods_and_checks": ["Single points in def2-TZVPD and SMD water, with any CCSD(T) in a local approximation (DLPNO) and near its basis limit, on B3LYP-D4's structures and vibrations of the lowest forms that a learned potential proposed, at 25 °C. Any CCSD(T) has ωB97M-V's outer waters. All methods share their arrangements, which scatter by about 6 kJ/mol a solute, so small differences between members may be chance. Against 76 potentials that were measured, or follow from measured constants, ωB97M-V's values with 12 outer waters were 0.20 V off on average (34% of their mean size), with a mean error of +0.12. The other methods' average misses were: PBE0-D3(BJ) 0.19, r²SCAN-D4 0.31, CCSD(T) 0.08 (on 12). Between like-charged cases that differ only in the ion or the ligand, the 104 changes were off by 35% of their measured mean size, and 96% of the 83 of 0.2 V or more had the right sign. Within one oxidation state, the 46 changes were off by 14% of their measured mean size, and 100% of the 35 of 0.2 V or more had the right sign. The check of ωB97M-V, whose marks were 0.3 V, 50% and 85%, was passed."], "members": [{"member": "q = +1", "note": "[VOF(OH)(H₂O)₃]⁺ + H⁺ + e⁻ ⇌ [VOF(H₂O)₄]⁺.", "ωB97M-V": 1.49, "PBE0-D3(BJ)": 1.29, "r²SCAN-D4": 0.67}, {"member": "q = 0", "note": "[VOF(OH)₂] + 2 H₂O + H⁺ + e⁻ ⇌ [VOF(OH)(H₂O)₃]. Its record lists a doubt.", "ωB97M-V": 1.13, "PBE0-D3(BJ)": 0.69, "r²SCAN-D4": 0.26}, {"member": "q = −1", "note": "[VO₂F(OH)]⁻ + H₂O + H⁺ + e⁻ ⇌ [VOF(OH)₂(H₂O)]⁻.", "ωB97M-V": 0.81, "PBE0-D3(BJ)": 0.57, "r²SCAN-D4": 0.12}, {"member": "q = −2", "note": "[VO₃F]²⁻ + H₂O + H⁺ + e⁻ ⇌ [VOF(OH)₃]²⁻.", "ωB97M-V": 0.67, "PBE0-D3(BJ)": 0.4, "r²SCAN-D4": -0.04}], "agreement": {"margin": 0.05, "all methods": {"on_each_member's_sign": {"agree": 3, "disagree": 0, "too_close_to_tell": 1}, "on_each_pair's_order": {"agree": 6, "disagree": 0}}, "PBE0-D3(BJ) against ωB97M-V": {"on_each_member's_sign": {"agree": 4, "disagree": 0}, "on_each_pair's_order": {"agree": 6, "disagree": 0}, "mean_difference": -0.287, "mean_absolute_difference_as_percent_of_the_mean_size": 28.0, "mean_absolute_difference_in_changes_between_members_as_percent_of_their_mean_size": 27.0}, "r²SCAN-D4 against ωB97M-V": {"on_each_member's_sign": {"agree": 3, "disagree": 0, "too_close_to_tell": 1}, "on_each_pair's_order": {"agree": 6, "disagree": 0}, "mean_difference": -0.772, "mean_absolute_difference_as_percent_of_the_mean_size": 75.4, "mean_absolute_difference_in_changes_between_members_as_percent_of_their_mean_size": 23.4}}}, {"quantity": "standard potential against the hydrogen electrode, in V, with no outer waters", "methods_and_checks": ["Single points in def2-TZVPD and SMD water, with any CCSD(T) in a local approximation (DLPNO) and near its basis limit, on B3LYP-D4's structures and vibrations of the lowest forms that a learned potential proposed, at 25 °C. Each species' form was chosen by ωB97M-V, allowing for outer waters, and so needn't be its lowest without them, or in another method. Against 76 potentials that were measured, or follow from measured constants, ωB97M-V's values with no outer waters were 0.47 V off on average (83% of their mean size), with a mean error of +0.43. The other methods' average misses were: PBE0-D3(BJ) 0.36, r²SCAN-D4 0.27, LC-ωPBE-D3(BJ) 0.44, CCSD(T) 0.29 (on 12). Between like-charged cases that differ only in the ion or the ligand, the 104 changes were off by 29% of their measured mean size, and 99% of the 83 of 0.2 V or more had the right sign. Within one oxidation state, the 46 changes were off by 18% of their measured mean size, and 100% of the 35 of 0.2 V or more had the right sign. The check of ωB97M-V, whose marks were 0.3 V, 50% and 85%, was missed."], "members": [{"member": "q = +1", "note": "[VOF(OH)(H₂O)₃]⁺ + H⁺ + e⁻ ⇌ [VOF(H₂O)₄]⁺.", "ωB97M-V": 1.47, "PBE0-D3(BJ)": 1.3, "r²SCAN-D4": 0.68, "LC-ωPBE-D3(BJ)": 1.47}, {"member": "q = 0", "note": "[VOF(OH)₂] + 2 H₂O + H⁺ + e⁻ ⇌ [VOF(OH)(H₂O)₃]. Its record lists a doubt.", "ωB97M-V": 0.66, "PBE0-D3(BJ)": 0.4, "r²SCAN-D4": -0.05, "LC-ωPBE-D3(BJ)": 0.57}, {"member": "q = −1", "note": "[VO₂F(OH)]⁻ + H₂O + H⁺ + e⁻ ⇌ [VOF(OH)₂(H₂O)]⁻.", "ωB97M-V": 0.45, "PBE0-D3(BJ)": 0.24, "r²SCAN-D4": -0.22, "LC-ωPBE-D3(BJ)": 0.38}, {"member": "q = −2", "note": "[VO₃F]²⁻ + H₂O + H⁺ + e⁻ ⇌ [VOF(OH)₃]²⁻.", "ωB97M-V": 0.52, "PBE0-D3(BJ)": 0.29, "r²SCAN-D4": -0.17, "LC-ωPBE-D3(BJ)": 0.46}], "agreement": {"margin": 0.05, "all methods": {"on_each_member's_sign": {"agree": 1, "disagree": 2, "too_close_to_tell": 1}, "on_each_pair's_order": {"agree": 5, "disagree": 0, "too_close_to_tell": 1}}, "PBE0-D3(BJ) against ωB97M-V": {"on_each_member's_sign": {"agree": 4, "disagree": 0}, "on_each_pair's_order": {"agree": 5, "disagree": 0, "too_close_to_tell": 1}, "mean_difference": -0.217, "mean_absolute_difference_as_percent_of_the_mean_size": 28.1, "mean_absolute_difference_in_changes_between_members_as_percent_of_their_mean_size": 9.1}, "r²SCAN-D4 against ωB97M-V": {"on_each_member's_sign": {"agree": 1, "disagree": 2, "too_close_to_tell": 1}, "on_each_pair's_order": {"agree": 5, "disagree": 0, "too_close_to_tell": 1}, "mean_difference": -0.715, "mean_absolute_difference_as_percent_of_the_mean_size": 92.3, "mean_absolute_difference_in_changes_between_members_as_percent_of_their_mean_size": 11.9}, "LC-ωPBE-D3(BJ) against ωB97M-V": {"on_each_member's_sign": {"agree": 4, "disagree": 0}, "on_each_pair's_order": {"agree": 6, "disagree": 0}, "mean_difference": -0.055, "mean_absolute_difference_as_percent_of_the_mean_size": 7.1, "mean_absolute_difference_in_changes_between_members_as_percent_of_their_mean_size": 8.8}}}]}